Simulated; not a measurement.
{"formula": "SrAlGe", "space_group": "P-6m2", "property": "phonon spectrum", "method": {"name": "harmonic phonons by finite displacements in r²SCAN", "program": "Our DFT code for the forces and phonopy 4.13 for the interpolation, with our own scripts for the force constants and sums", "known_error": "In our tests of r²SCAN, 11 of 136 crystals with a measured structure had an imaginary mode, and in 7 crystals whose lowest mode was at 20i to 73i cm⁻¹, VASP's lay within 9 cm⁻¹ of it."}, "notes": ["The electrons are smeared by 0.15 eV, which weakens any anomaly that comes from the Fermi surface.", "The zone's boundary is listed only where a wave doubles the cell.", "The k-points can move a metal's low modes far: in our tests a denser mesh raised one by half in one metal, and made a large imaginary one real in another.", "A negative frequency is an imaginary one.", "Wavevectors q are in the reciprocal axes of the conventional cell."], "caution": "Some of these results are doubtful; see the notes after them.", "structure": {"cell": {"a": 4.298, "c": 4.772}, "sites": [["Sr", "1a", 0, 0, 0], ["Al", "1d", "1/3", "2/3", 0.5], ["Ge", "1f", "2/3", "1/3", 0.5]], "relaxed_in": "r²SCAN", "starting_structure": "a calculated one from the Materials Project"}, "values": {"has_imaginary_modes": null, "highest_frequency_cm-1": 360, "optical_frequencies_at_gamma_cm-1": [56, 128, 128, 166, 359, 359], "frequencies_at_zone_boundary_cm-1": {"A": [17, 88, 88, 100, 100, 122, 126, 360, 360], "L": [52, 81, 105, 112, 113, 132, 196, 334, 339], "M": [56, 95, 104, 110, 116, 136, 197, 332, 343]}, "dispersion_cm-1": {"(ζ, 0, 0)": {"ζ = 0": [0, 0, 0, 56, 128, 128, 166, 359, 359], "ζ = 1/8*": [34, 35, 57, 59, 128, 130, 164, 355, 356], "ζ = 1/4": [51, 65, 69, 100, 126, 148, 157, 345, 350], "ζ = 3/8*": [55, 86, 91, 109, 121, 146, 182, 335, 345], "ζ = 1/2": [56, 95, 104, 110, 116, 136, 197, 332, 343]}, "(ζ, ζ, 0)": {"ζ = 0": [0, 0, 0, 56, 128, 128, 166, 359, 359], "ζ = 1/6*": [54, 75, 77, 104, 130, 153, 154, 339, 348], "ζ = 1/4": [68, 97, 97, 107, 134, 138, 179, 323, 341], "ζ = 1/3*": [80, 100, 106, 112, 120, 140, 182, 315, 338], "ζ = 1/2": [56, 95, 104, 110, 116, 136, 197, 332, 343]}, "(0, 0, ζ)": {"ζ = 0": [0, 0, 0, 56, 128, 128, 166, 359, 359], "ζ = 1/8*": [26, 26, 35, 46, 126, 126, 162, 359, 359], "ζ = 1/4": [17, 51, 51, 68, 120, 120, 152, 358, 358], "ζ = 1/3": [15, 67, 67, 89, 114, 114, 145, 359, 359], "ζ = 3/8*": [-2, 74, 74, 99, 110, 110, 141, 359, 359], "ζ = 1/2": [17, 88, 88, 100, 100, 122, 126, 360, 360]}}, "density_of_states": {"bin_width_cm-1": 20, "percent_of_modes": [1, 2, 6, 6, 13, 19, 16, 5, 3, 5, 0, 0, 0, 0, 0, 1, 7, 14], "percent_imaginary": 2.1}, "mean_frequency_cm-1": null, "zero_point_energy_meV_per_atom": null, "vibrational_entropy_J_per_K_mol_atoms": null, "isochoric_heat_capacity_J_per_K_mol_atoms": null}, "ground_state": {"method": "r²SCAN", "program": "our DFT code", "energy_above_hull_meV_per_atom": 0, "magnetic_order": "none"}, "notes_on_the_results": {"notes": ["The force constants are from frozen waves at 12 distinct wavevectors, on a superlattice that is at least 17 Å across. The softest waves were calculated again with more k-points. One more wave was calculated, where the interpolation was imaginary. 4 further waves were calculated apart, and the interpolation doesn't use them.", "It isn't settled whether any mode is imaginary. The lowest calculated mode is 32i cm⁻¹ at q = (1/8, 1/8, 3/8). That mode's stiffness is within the calculation's noise of zero. It has 54% of its kinetic energy on Ge and 45% on Al, and moves the atoms mostly along c. Al moves furthest.", "The sums over the modes don't count as values, since they need every mode to be real, which is in doubt. With every imaginary mode, which is 2.1% of all, taken as a real one of the same size, the sums over the zone give a mean frequency of 159 cm⁻¹, a zero-point energy of 29.6 meV per atom, and at 298 K an entropy of 37.9 and a heat capacity of 23.4 J/(K·mol of atoms). The lowest gap in the spectrum runs from 197 to 315 cm⁻¹.", "The dispersion's lines are in the reciprocal axes of the conventional cell, and run from Γ up to the wave that doubles the primitive cell. A point with * is interpolated, which is least sure for the lowest branches, and can make a real mode imaginary. Here the interpolation may well make the lowest modes too soft."]}, "run_times": {"this_property": ["Our DFT code, r²SCAN single point, 4 runs (3 atoms): from 13 s (2,304 k-points) to 35 s (6,400 k-points) on 4 vCPUs (AMD EPYC), summing to 1.7 min.", "Our DFT code, r²SCAN single point, 87 runs: from 19 s (3 atoms, 2,304 k-points) to 3.3 min (24 atoms, 480 k-points) on 16 vCPUs (AMD EPYC), summing to 1.9 h.", "phonopy, phonon spectrum and thermal properties from given force constants (3 atoms): 2 s on 4 vCPUs (AMD EPYC).", "phonopy, phonon density of states from given force constants (3 atoms): 2 s on 4 vCPUs (AMD EPYC).", "phonopy, phonon dispersion from given force constants (3 atoms): 2 s on 4 vCPUs (AMD EPYC).", "Together these used 30 vCPU-hours."]}}